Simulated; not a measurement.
{"series": "MoHCp(CO)3* → MoCp(CO)3* + H* (Cp is cyclopentadienyl, C5H5) on Mo(110)", "what_changes": "the layer that covers the face", "about": "These values are gathered from the members' own records, and the series may have further members that aren't given here. A pair of members is compared in the methods that have both. The methods disagree on it if two put it in opposite orders, each by more than any stated margin, and it's otherwise too close to tell if one is within that margin. Signs are counted likewise. A percentage is null where the mean size is within the margin. Agreement between methods doesn't show that they're right.", "quantities": [{"quantity": "the top above the free molecule, in eV", "methods_and_checks": ["Plane-wave PAW DFT. rev-vdW-DF2 made the structures and vibrations, from starts that learned potentials proposed, and r²SCAN+rVV10, optB88-vdW and RPBE are single points on those structures. optB88-vdW is close kin to rev-vdW-DF2, so their agreement shows little. RPBE has no dispersion, so it binds large fragments too weakly, to the slab and to each other. A star marks what is adsorbed. Energies are electronic, with no zero-point energy unless they say so. PET-MAD ran with D3 dispersion. A covered cell keeps its whole layer, and no barrier to getting through that is counted. Against 15 barriers of small molecules on Ru, Rh, Ir and NiAl, derived from measurements (three are those of functionals that match molecular beams, one of them RPBE), the mean absolute error was 0.41 eV (46% of the mean size) in rev-vdW-DF2, 0.50 (55%) in r²SCAN+rVV10, 0.35 (39%) in optB88-vdW and 0.16 (18%) in RPBE. On average rev-vdW-DF2 put the 7 from the gas 0.56 eV (77%) too low, the 5 splittings on the surface 0.29 eV (31%) too low and the 3 recombinations 0.28 eV (22%) too high. In rev-vdW-DF2, 29 differences between them of over 0.2 eV (0.87 on average) were 58% off, and 86% had the right sign. So rev-vdW-DF2 missed our pass mark (0.2 eV and 25%, with differences under 50% off and 85% right in sign). RPBE met it. Trends between faces are barely tested. No measured case had a halogen, a precursor or a large ligand, or was on Mo or a silicide. That check is of clean faces. Among spectators only two values were checked, water's binding among O on Ru and CO's barrier to burning among O on Rh (with 0.44 of a layer, against the measured 0.5), and the mean absolute error was 0.18 eV (20% of the mean size) in rev-vdW-DF2, 0.33 (37%) in r²SCAN+rVV10, 0.18 (21%) in optB88-vdW and 0.27 (30%) in RPBE. These are too few for a pass."], "members": [{"member": "none", "rev-vdW-DF2": -5.47, "r²SCAN+rVV10": -5.97, "optB88-vdW": -5.22, "RPBE": -2.88}, {"member": "(Cp)*, 3 in the cell, or 1.7 a nm² (Cp is cyclopentadienyl, C5H5)", "note": "Its own record lists doubts.", "rev-vdW-DF2": -5.63, "r²SCAN+rVV10": -6.2, "optB88-vdW": -5.43, "RPBE": -2.77}, {"member": "CO*, 16 in the cell, or 9.1 a nm²", "note": "Its own record lists doubts.", "rev-vdW-DF2": -4.04, "r²SCAN+rVV10": -4.49, "optB88-vdW": -3.94, "RPBE": -0.53}, {"member": "NH*, 16 in the cell, or 9.1 a nm²", "note": "In DFT a rough band between a minimum of the reactants and one of the products showed no saddle above both, so the top is the highest minimum on it. Its own record lists doubts. ", "rev-vdW-DF2": -4.01, "r²SCAN+rVV10": -4.59, "optB88-vdW": -3.67, "RPBE": -0.71}, {"member": "H*, 20 in the cell, or 11.4 a nm²", "note": "Its own record lists doubts.", "rev-vdW-DF2": -4.62, "r²SCAN+rVV10": -5.12, "optB88-vdW": -4.31, "RPBE": -1.82}, {"member": "O*, 20 in the cell, or 11.4 a nm²", "note": "The Mo–H distance is already 2.29 Å in the minimum before this saddle, as such a bond is stretched in the reactant too. Its own record lists doubts. ", "rev-vdW-DF2": -2.25, "r²SCAN+rVV10": -2.74, "optB88-vdW": -2.13, "RPBE": 0.31}], "agreement": {"margin": 0.05, "all methods but RPBE": {"on_each_member's_sign": {"agree": 6, "disagree": 0}, "on_each_pair's_order": {"agree": 14, "disagree": 1}}, "all methods": {"on_each_member's_sign": {"agree": 5, "disagree": 1}, "on_each_pair's_order": {"agree": 13, "disagree": 2}}, "r²SCAN+rVV10 against rev-vdW-DF2": {"on_each_member's_sign": {"agree": 6, "disagree": 0}, "on_each_pair's_order": {"agree": 14, "disagree": 0, "too_close_to_tell": 1}, "mean_difference": -0.515, "mean_absolute_difference_as_percent_of_the_mean_size": 11.9, "mean_absolute_difference_in_changes_between_members_as_percent_of_their_mean_size": 4.1}, "optB88-vdW against rev-vdW-DF2": {"on_each_member's_sign": {"agree": 6, "disagree": 0}, "on_each_pair's_order": {"agree": 14, "disagree": 0, "too_close_to_tell": 1}, "mean_difference": 0.22, "mean_absolute_difference_as_percent_of_the_mean_size": 5.1, "mean_absolute_difference_in_changes_between_members_as_percent_of_their_mean_size": 8.3}, "RPBE against rev-vdW-DF2": {"on_each_member's_sign": {"agree": 5, "disagree": 1}, "on_each_pair's_order": {"agree": 13, "disagree": 1, "too_close_to_tell": 1}, "mean_difference": 2.94, "mean_absolute_difference_as_percent_of_the_mean_size": 67.7, "mean_absolute_difference_in_changes_between_members_as_percent_of_their_mean_size": 31.7}}}]}